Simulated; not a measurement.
{"formula": "Cr2B3", "space_group": "Cmcm", "property": "magnetic moments under pressure", "method": {"name": "r²SCAN, from cells of slightly less and more volume with the shape and atoms relaxed, at 0 K", "program": "dft", "known_error": "In our tests of r²SCAN on three strongly magnetic metals, the net moment's fall with pressure was within 12% of the measured one in two of them, but three times too small in YFe₂, and in 29 crystals whose d ln m/d ln V was 1 or more, another meta-GGA found no magnetic order in half, and typically differed by a factor of two in the rest."}, "notes": ["The remaining notes are on the crystal's structure and ground state.", "r²SCAN puts the magnetic metals Cr, Fe and Co too low in energy beside many of their compounds, so one that has been made can seem unstable, most of all where that element is among its competing phases.", "r²SCAN can give a metal moments that are too large, or that the real one lacks, and can choose the wrong order."], "caution": "Some of these results are doubtful; see the notes after them.", "structure": {"cell": {"a": 3.011, "b": 18.015, "c": 2.935}, "sites": [["Cr", "4c", 0, 0.0731, 0.25], ["Cr", "4c", 0, 0.7964, 0.25], ["B", "4c", 0, 0.3813, 0.25], ["B", "4c", 0, 0.4762, 0.25], ["B", "4c", 0, 0.6722, 0.25]], "relaxed_in": "r²SCAN", "starting_structure": "a measured one from the Crystallography Open Database"}, "values": {"log_moment_slope_with_log_volume": 4.15, "hydrostatic_bulk_modulus_GPa": 236}, "ground_state": {"method": "r²SCAN", "program": "dft", "energy_above_hull_meV_per_atom": 12, "magnetic_order": "antiferromagnetic"}, "notes_on_the_results": {"notes": ["With 2% less and more volume (steps of 0.02 in ln V), and the shape and atoms relaxed, in the same magnetic order, the pressure changes by +5.15 and −4.30 GPa, which is a bulk modulus of 236 GPa. Each 1% of volume changes a by 0.47%, b by 0.26% and c by 0.27%.", "The integral of the spin density's size, which is 0.61 μB per atom, changes by −7.15% when squeezed and by +9.45% when stretched, so d ln m/d ln V is 4.15.", "Its elastic constants didn't settle whether the structure is mechanically stable, and these results are for it with its symmetry kept.", "The remaining notes are on the crystal's structure and ground state.", "In its magnetic order, a distortion strains the crystal by up to 0.2% and shifts atoms by up to 0.01 Å, which is averaged out in the structure that is given."]}, "run_times": {"this_property": ["r²SCAN relaxation in a fixed cell, 9 runs (20 atoms, 640 k-points, spin-polarised): from 2.1 min to 5.1 min (both of those: 3 steps) on 16 vCPUs, summing to 32 min."]}}